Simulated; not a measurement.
{"formula": "Pu2Ru2CP2", "space_group": "C2/m", "property": "Bader charges", "method": {"name": "r²SCAN, with Bader's analysis of the density", "program": "our DFT code", "known_error": "In our tests on over 100 crystals, our DFT code's and VASP's mean charges of an element differed by 0.01 e in the median, and by about 0.3 e at most, in perchlorates, where our DFT code's match a calculation with all the electrons."}, "notes": ["A Bader charge is not an oxidation state: in a salt it's usually smaller, and in an alloy it also counts how the atoms share the space.", "Our own script averages the atoms' charges, and gives any maximum of the density on a bond between two like atoms of a non-metal or metalloid to those atoms.", "Electrons between the atoms, as in an electride, count as an atom's unless the density has a maximum there.", "The values leave out spin–orbit coupling.", "The remaining notes are on the crystal's structure and ground state.", "A partly filled 5f shell has several states in r²SCAN, and a calculation can end in one that is up to 0.1 eV per atom above the lowest, with another gap and another ranking of the magnetic orders. In our tests, r²SCAN's volumes for metals with moments on plutonium ran from 6% too small to 10% too large.", "The ground state's moments on plutonium are the spins alone, without the orbital moments that spin–orbit coupling brings. The real moments on plutonium, and their order, may be quite different, and in many such metals they vanish.", "DFT can miss strong correlation in the 5f bands of plutonium, so the real states at the Fermi level may be quite different.", "r²SCAN can give a metal moments that are too large, or that the real one lacks, and can choose the wrong order."], "values": {"mean_charges_e": {"Pu": 1.44, "Ru": -0.05, "C": -1.13, "P": -0.82}, "mean_basin_volumes_Å3": {"Pu": 19.7, "Ru": 15.7, "C": 11.2, "P": 18.0}}, "structure": {"cell": {"a": 10.943, "b": 3.939, "c": 6.612, "beta": 123.96}, "sites": [["Pu", "4i", 0.4414, 0, 0.6835], ["Ru", "4i", 0.1954, 0, 0.0831], ["C", "2a", 0, 0, 0], ["P", "4i", 0.1871, 0, 0.7172]], "relaxed_in": "r²SCAN", "starting_structure": "a calculated one from the Alexandria database"}, "ground_state": {"method": "r²SCAN", "program": "our DFT code", "energy_above_hull_meV_per_atom": 0, "magnetic_order": "antiferromagnetic"}, "run_times": {"this_property": ["Our DFT code, r²SCAN single point with Bader charges (14 atoms, 432 k-points, spin-polarised): 48 s on 16 vCPUs (AMD EPYC)."]}}